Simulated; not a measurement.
{"formula": "In3SbS6", "space_group": "P2_1/m", "property": "large polarons", "method": {"name": "r²SCAN+rVV10, by Fröhlich's model and Feynman's solution of it, from the band masses, the Born charges and the vibrations at Γ, with the response to a field in r²SCAN", "program": "dft", "known_error": "In our tests on six simple semiconductors and halides, the electrons' coupling lay within 20% of the value that follows from measurements in five (listed by Devreese, arXiv:cond-mat/0004497) and was half of it in CuCl (whose measured phonon we took from memory), and holes, edges of d or f bands and compounds of Pb, Bi or Po weren't tested."}, "notes": ["The values leave out spin–orbit coupling.", "The remaining notes are on the crystal's structure and ground state.", "The gap in r²SCAN+rVV10 is typically 20 to 30% too narrow, by our tests."], "caution": "Some of these results are doubtful; see the notes after them.", "values": {"electron_frohlich_coupling": null, "electron_polaron_binding_meV": null, "electron_polaron_mass_m_e": null, "hole_frohlich_coupling": null, "hole_polaron_binding_meV": null, "hole_polaron_mass_m_e": null, "mean_longitudinal_polar_phonon_meV": null}, "structure": {"cell": {"a": 10.661, "b": 3.86, "c": 12.474, "beta": 116.49}, "sites": [["In", "2e", 0.0292, 0.25, 0.1329], ["In", "2e", 0.2212, 0.25, 0.7125], ["In", "2e", 0.6216, 0.25, 0.4696], ["Sb", "2e", 0.4109, 0.25, 0.0915], ["S", "2e", 0.0138, 0.25, 0.7531], ["S", "2e", 0.3505, 0.25, 0.3913], ["S", "2e", 0.475, 0.25, 0.7447], ["S", "2e", 0.6463, 0.25, 0.0896], ["S", "2e", 0.8345, 0.25, 0.4341], ["S", "2e", 0.8371, 0.25, 0.9185]], "relaxed_in": "r²SCAN+rVV10", "starting_structure": "a calculated one from the Alexandria database"}, "ground_state": {"method": "r²SCAN+rVV10", "program": "dft", "energy_above_hull_meV_per_atom": 32, "magnetic_order": "none"}, "notes_on_the_results": {"notes": ["A vibration at Γ is imaginary, at 21i cm⁻¹, so the crystal would distort. That vibration's kinetic energy is 84% Sb and 12% In. The model can't be solved with that vibration. ε∞, which doesn't depend on the vibrations, is 8.41."]}, "run_times": {"this_property": ["r²SCAN+rVV10 finite-difference Γ-point phonons with their ground state (20 atoms, 40 k-points): 4.1 min on 16 vCPUs (AMD EPYC).", "r²SCAN DFPT permittivity and Born charges with their ground state (20 atoms, 40 k-points, further k-points of its own for the field's response): 5.0 min on 4 vCPUs (Intel Xeon 6975P-C).", "r²SCAN+rVV10 single point with band energies, 5 runs (20 atoms, 18 k-points): from 8 s (bands at 29 k-points) to 32 s (bands at 197 k-points) on 16 vCPUs (AMD EPYC), summing to 83 s.", "r²SCAN+rVV10 single point with band energies (20 atoms, 18 k-points, bands at 1 k-point): 10 s on 4 vCPUs (AMD EPYC).", "Together these used 1.8 vCPU-hours."]}}